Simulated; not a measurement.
{"formula": "La3Al2I2", "space_group": "C2/m", "property": "magnetic moments under pressure", "method": {"name": "r²SCAN+rVV10, from cells of slightly less and more volume with the shape and atoms relaxed, at 0 K", "program": "dft", "known_error": "In our tests of r²SCAN on three strongly magnetic metals, the net moment's fall with pressure was within 12% of the measured one in two of them, but three times too small in YFe₂, and in 29 crystals whose d ln m/d ln V was 1 or more, another meta-GGA found no magnetic order in half, and typically differed by a factor of two in the rest."}, "notes": ["The values leave out spin–orbit coupling.", "The remaining notes are on the crystal's structure and ground state.", "r²SCAN+rVV10 can give a metal moments that are too large, or that the real one lacks, and can choose the wrong order."], "caution": "The crystal's structure or ground state is in some doubt; see the notes after the results.", "values": {"log_moment_slope_with_log_volume": 1.73, "hydrostatic_bulk_modulus_GPa": 40.7}, "structure": {"cell": {"a": 19.842, "b": 4.328, "c": 12.417, "beta": 121.52}, "sites": [["La", "4i", 0.0337, 0, 0.1916], ["La", "4i", 0.2544, 0, 0.6975], ["La", "4i", 0.3315, 0, 0.1085], ["Al", "4i", 0.1587, 0, 0.0857], ["Al", "4i", 0.4267, 0, 0.9659], ["I", "4i", 0.076, 0, 0.6678], ["I", "4i", 0.3588, 0, 0.5582]], "relaxed_in": "r²SCAN+rVV10", "starting_structure": "a measured one from the Crystallography Open Database"}, "ground_state": {"method": "r²SCAN+rVV10", "program": "dft", "energy_above_hull_meV_per_atom": 16, "magnetic_order": "ferromagnetic", "kind_of_order_is_decided_in_this_method": false}, "notes_on_the_results": {"notes": ["With 2% less and more volume (steps of 0.02 in ln V), and the shape and atoms relaxed, in the same magnetic order, the pressure changes by +0.86 and −0.77 GPa, which is a bulk modulus of 40.7 GPa. Each 1% of volume changes a by 0.31%, b by 0.29% and c by 0.40%, and the angles too.", "The integral of the spin density's size, which is 0.15 μB per atom, changes by −3.35% when squeezed and by +3.58% when stretched, so d ln m/d ln V is 1.73. The net moment changes by +0.004 and −0.033 μB per formula unit.", "The remaining notes are on the crystal's structure and ground state.", "The magnetic order is undecided, since the lowest states are too close to rank with confidence."]}, "run_times": {"this_property": ["r²SCAN+rVV10 relaxation in a fixed cell, 9 runs (14 atoms, 225 k-points, spin-polarised): from 3.4 min (5 steps) to 8.6 min (6 steps) on 16 vCPUs (AMD EPYC), summing to 44 min."]}}